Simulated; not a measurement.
{"formula": "Sc2HBr3", "space_group": "C2/m", "property": "relaxed structure and formation energy", "method": {"name": "r²SCAN+rVV10", "program": "dft", "known_error": "On molecular and organic crystals with hydrogen in our tests, none with a Hubbard U, it put 14 formation energies 0.1 eV per atom below their measured enthalpies, and made volumes 5% too small, on average. Its competing phases and elements may have used any of our builds. Put on one zero, their energies agreed within 0.13 meV per atom in nine of ten, but about one magnetic run in fifty ended in another state."}, "notes": ["A learned potential took the relaxation's first steps, and DFT finished it. No distortion of lower symmetry was looked for, except any that an order of spins or orbitals brings, so the crystal may be unstable against one.", "The hull is built from a list of measured and predicted phases of these elements, in the same method. Most of those were relaxed by a learned potential and then loosely by DFT, which in a few left the potential's cell as it was.", "In our tests the cohesive energies of 22 transition metals missed by 0.4 eV per atom on average, and a compound carries its elements' errors in proportion.", "The states at the Fermi level are averaged over about 0.1 eV.", "A label such as Sc1 counts that element's sites, in the structure's order.", "The formation energy is relative to hcp Sc (ferromagnetic in r²SCAN+rVV10, unlike the real metal; the moments lower that metal by about 40 meV per Sc atom), H₂ molecules and solid Br₂.", "Our list of phases has no other structure of this formula, so none was compared.", "Without a U, r²SCAN+rVV10 can turn an insulating oxide or halide with moments into a metal.", "r²SCAN+rVV10 can give a metal moments that are too large, or that the real one lacks, and can choose the wrong order."], "caution": "Some of these results are doubtful; see the notes after them.", "structure": {"cell": {"a": 16.661, "b": 3.604, "c": 9.919, "beta": 109.35}, "sites": [["Sc", "4i", 0.0816, 0, 0.2641], ["Sc", "4i", 0.4203, 0, 0.0301], ["H", "4i", 0.4532, 0, 0.8492], ["Br", "4i", 0.0823, 0, 0.7607], ["Br", "4i", 0.1987, 0, 0.134], ["Br", "4i", 0.3598, 0, 0.5327]], "relaxed_in": "r²SCAN+rVV10", "before_relaxation": {"source": "a calculated one from the Alexandria database", "space_group": "C2/m", "cell": {"a": 17.779, "b": 3.619, "c": 10.297, "beta": 110.3}, "sites": [["Sc", "4i", 0.0774, 0, 0.2564], ["Sc", "4i", 0.4233, 0, 0.0278], ["H", "4i", 0.4566, 0, 0.8563], ["Br", "4i", 0.0781, 0, 0.7694], ["Br", "4i", 0.1887, 0, 0.1339], ["Br", "4i", 0.3645, 0, 0.5453]]}}, "values": {"formation_energy_eV_per_atom": -1.498, "energy_above_hull_meV_per_atom": 64, "cohesive_energy_eV_per_atom": 4.03, "band_gap_eV": 0.0, "states_at_fermi_level_per_eV_per_atom": 0.26, "unenhanced_sommerfeld_coefficient_mJ_per_K2_per_mol_of_atoms": 0.6, "density_g_per_cm3": 3.91, "volume_Å3_per_atom": 23.42, "magnetic_order": "ferromagnetic", "kind_of_order_is_decided_in_this_method": false, "net_moment_μB_per_formula_unit": 1.0, "dimensions_of_bonding": 1, "is_polar": false, "nearest_neighbours_Å": {"Sc–H": 2.04, "Sc–Br": 2.64}, "neighbours": {"Sc1": "2 H at 2.10 Å (118° apart) and 4 Br (2 at 2.64, 1 at 2.66 and 1 at 2.67 Å)", "Sc2": "2 H at 2.04 and 2.05 Å (89° apart), 4 Br (2 at 2.76 and 2 at 2.77 Å) and 7 Sc (1 at 2.91, 4 at 3.42 and 2 at 3.60 Å) [ScH₂Br₄ trigonal prism]", "H": "4 Sc (1 at 2.04, 1 at 2.05 and 2 at 2.10 Å)", "Br1": "3 Sc (1 at 2.66 and 2 at 2.76 Å)", "Br2": "3 Sc (1 at 2.67 and 2 at 2.77 Å)", "Br3": "2 Sc at 2.64 Å (86° apart)"}, "lowest_mixture_of_other_formulas": [{"formula": "ScBr2", "space_group": "R3m", "share_of_atoms": 0.5, "formation_energy_eV_per_atom": -1.782, "structure_is_from": "Alexandria"}, {"formula": "ScHBr", "space_group": "R-3m", "share_of_atoms": 0.5, "formation_energy_eV_per_atom": -1.342, "structure_is_by_analogy": true}], "energy_above_that_mixture_meV_per_atom": 64}, "notes_on_the_results": {"notes": ["Another state ties with parallel spins, which are shown by convention.", "Through its 2 H and 4 Br, Sc1 shares edges with 6 Sc. Through its 2 H and 4 Br, Sc2 shares edges with 7 Sc.", "The strongest bonds, judged by their lengths, form chains, and the shortest contact between those is Br–Br at 3.81 Å.", "The magnetic order is undecided, since the lowest states are too close to rank with confidence.", "It has no gap, as the valence and conduction bands overlap, by at least 0.41 eV."]}, "run_times": {"relaxation_and_ground_state": ["The learned potential PET-MAD, first guess at the structure, which DFT may not use (12 atoms): 17 s on 4 vCPUs (AMD EPYC).", "r²SCAN+rVV10 single point, 2 runs (12 atoms): 16 s (81 k-points, light settings) and 21 s (40 k-points, spin-polarised) on 4 vCPUs (Intel Xeon).", "r²SCAN+rVV10 single point, 29 runs (spin-polarised, light settings): from 3 s to 44 s (both of those: 12 atoms, 81 k-points) on 16 vCPUs, summing to 7.2 min.", "r²SCAN+rVV10 relaxation, 5 runs (spin-polarised): from 13 s (12 atoms, 375 k-points, 3 steps) to 85 s (24 atoms, 216 k-points, 3 steps) on 16 vCPUs, summing to 4.2 min.", "r²SCAN+rVV10 single point with band energies, 4 runs (12 atoms, 432 k-points, spin-polarised): from 15 s (bands at 15 k-points) to 33 s (bands at 39 k-points) on 16 vCPUs, summing to 89 s.", "Together these used 3.5 vCPU-hours."]}}